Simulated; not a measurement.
{"step": "Co(PF3)* → Co* + PF3*", "face": "CoSi(100)", "about": "Part of a network of reactions for the thermal atomic layer deposition of CoSi on itself. The slab was cut from the crystal at rev-vdW-DF2's lattice (a = 4.419 Å), and is 7.5 Å thick, with its lowest 50% of atoms held and Co and Si outermost. In rev-vdW-DF2 it had the lowest surface energy, by only 1 to 3%, of 29 endings of 6 low-index faces that aren't polar, each in its smallest cell, at chemical potentials midway between those of the film's equilibria with its two neighbouring solids. In rev-vdW-DF2's tests of this slab with Cl, CO and an adatom, a finer k-mesh than the energies' moved an energy of adsorption by up to 0.008 eV (0.5%), a wider cell (where the site was the same) by 0.005 eV (0.3%), and more held layers by 0.01 eV (0.7%), where the percentages are of those energies' mean size. The clean slab has no moment in rev-vdW-DF2, but r²SCAN+rVV10 has a magnetic state that is 20 meV an atom lower, which isn't used.", "method": "Plane-wave PAW DFT in our DFT code. rev-vdW-DF2 made the structures and vibrations, from starts that learned potentials proposed, and r²SCAN+rVV10, optB88-vdW and RPBE are single points on those structures. optB88-vdW is close kin to rev-vdW-DF2, so their agreement shows little, and RPBE has no dispersion, so it binds large fragments too weakly. A star marks what is adsorbed. Each fragment is alone in its cell on a clean face, where a film that grows is crowded and rough. Energies are electronic, with no zero-point energy unless they say so. The slab is Co48Si48, with its lowest 48 atoms held, in a cell of 1.17 nm² by 25 Å, with a dipole correction. Its k-mesh is 2×2 shifted for structures and 3×3 for energies, which are extrapolated from a Gaussian smearing of 0.2 eV. Each energy had a search for lower electronic states. rev-vdW-DF2's also tested for a magnet, and the other methods have spin only where it found one. Wavenumbers are with the slab held still, so by the reduced mass the stretch of a bond to one of its atoms is too low, by up to about half where that atom is much the lighter. Reactants and products are each at their lowest found, and apart, from runs that aren't among those timed here. Atoms count as bonded within 1.22 times the sum of their covalent radii plus 0.1 Å, and hollows of different stacking aren't told apart.", "search": "The learned potential PET-MAD began 18 scans and 40 guesses with the bonds half made, and refined the lowest, which it also tried at 24 other places. Another learned potential climbed from 32 copies of the lowest tops. DFT tried 2 of the lowest paths, and a lower one may exist. Moves between sites and conformers are taken to be faster than the step. One calculator jumped between all these structures, which is the likely cause of any warning on its trajectory's energy.", "known_errors": ["Against 15 barriers of small molecules on Ru, Rh, Ir and NiAl, derived from measurements (three are those of functionals that match molecular beams, one of them RPBE), the mean absolute error was 0.41 eV (46% of the mean size) in rev-vdW-DF2, 0.50 (55%) in r²SCAN+rVV10, 0.35 (39%) in optB88-vdW and 0.16 (18%) in RPBE. On average rev-vdW-DF2 put the 7 from the gas 0.56 eV (77%) too low, the 5 splittings on the surface 0.29 eV (31%) too low and the 3 recombinations 0.28 eV (22%) too high. In rev-vdW-DF2, 29 differences between them of over 0.2 eV (0.87 on average) were 58% off, and 86% had the right sign. So rev-vdW-DF2 missed our pass mark (0.2 eV and 25%, with differences under 50% off and 85% right in sign). RPBE met it. Trends between faces are barely tested. No measured case had a halogen, a precursor or a large ligand, or was on Mo or a silicide.", "In all 26 whole reactions that were checked against tabulated enthalpies (of metal halides, carbonyls and RuO₄), all four methods put the way from the gaseous precursor to the film too far uphill, by a mean 1.6 to 1.9 eV a molecule (47% to 57% of the mean size). Their spread doesn't show this error, and how it's shared among the steps is unknown.", "A random 162 steps were searched again on PET-MAD alone, about three times as hard and from another seed. In rev-vdW-DF2 its top was over 0.1 eV lower (about 14% of a typical barrier) in 24, and that much higher in 11. Only 10 of the lower ones were converged saddles that lead to the products, and those were at most 0.5 eV lower.", "As a test of the program alone, VASP made r²SCAN+rVV10 single points on the same structures for 1099 steps of smaller fragments without spin. Its barriers differed from our DFT code's by a mean 0.004 eV (0.6% of their mean size), and by at most 0.03."], "outcome": "The top is a saddle that was converged on DFT's forces, with a negative curvature along its mode. DFT relaxations from its two sides gave the structures before and after it. Those could stop at 0.05 eV/Å, so either may be a shelf and no true minimum.", "top_above_the_reactants_eV": {"rev-vdW-DF2": 0.45, "optB88-vdW": 0.42, "RPBE": 0.28}, "reaction_energy_eV": {"rev-vdW-DF2": 0.03, "r²SCAN+rVV10": 0.13, "optB88-vdW": 0.01, "RPBE": -0.07, "range": "0.20 eV, of values near zero (0.12 eV without RPBE)", "signs": "differ, but only by RPBE's"}, "rates": {"about": "By transition-state theory, at kT/h over the highest in free energy of the top and the two sides, with no tunnelling, diffusion or count of equivalent paths. Where two fragments meet, a constant is per site, and is to be multiplied by both coverages. The adsorbate's atoms vibrate harmonically on a rigid slab, with imaginary modes and those under 50 cm⁻¹ raised to that, which understates the entropy of what is loosely bound.", "°C": [200, 300, 400], "forward": {"rev-vdW-DF2_zero_point_change_to_the_top_eV": -0.01, "rev-vdW-DF2_prefactor_over_the_top_at_300_°C_per_s": "5.8e+12", "log10_rate_constant_per_s": {"rev-vdW-DF2": [8.0, 8.8, 9.4], "r²SCAN+rVV10": [5.8, 7.0, 7.9], "optB88-vdW": [8.4, 9.1, 9.7], "RPBE": [9.8, 10.3, 10.7], "range": [4.0, 3.3, 2.8], "range_without_RPBE": [2.6, 2.1, 1.8]}}, "backward": {"rev-vdW-DF2_zero_point_change_to_the_top_eV": -0.01, "rev-vdW-DF2_prefactor_over_the_top_at_300_°C_per_s": "4.0e+12", "log10_rate_constant_per_s": {"rev-vdW-DF2": [8.2, 9.0, 9.5], "r²SCAN+rVV10": [7.1, 8.1, 8.7], "optB88-vdW": [8.4, 9.1, 9.7], "RPBE": [9.0, 9.6, 10.1], "range": [1.9, 1.5, 1.4], "range_without_RPBE": [1.3, 1.0, 1.0]}}}, "in_rev-vdW-DF2": {"apart": {"Co(PF3)*": "Co to 3 Co and 2 Si; P to 1 Co", "Co*": "Co to 3 Co and 2 Si", "PF3*": "P to 1 Co"}, "along_the_path": {"before": {"eV_against_the_top_on_the_structures_mesh": -0.44, "parting_Co1–P3_Å": 2.67, "bonded": "Co to 3 Co and 2 Si; P to 1 Co"}, "top": {"eV_against_the_top_on_the_structures_mesh": 0.0, "parting_Co1–P3_Å": 3.86, "bonded": "Co to 1 Co and 2 Si; P to 1 Co"}, "after": {"eV_against_the_top_on_the_structures_mesh": -0.37, "parting_Co1–P3_Å": 4.41, "bonded": "Co to 3 Co and 2 Si; P to 1 Co"}}, "at_the_top": {"bonds_to_the_slab_Å": {"Co1–Co(s)": [2.19], "Co1–Si(s)": [2.4, 2.52], "P3–Co(s)": [2.05]}, "own_bonds_Å": {"F2–P3": 1.6, "P3–F4": 1.58, "P3–F5": 1.59}, "bader_charge_e": 0.05, "bader_charges_e": {"Co1": 0.17, "F2": -0.81, "P3": 2.29, "F4": -0.8, "F5": -0.8}, "work_function_eV": {"clean": 4.79, "with_it": 4.89}, "d_band_centre_of_the_bonded_atoms_when_clean_eV": -1.2, "moment_of_the_cell_μB": 2.24, "largest_move_of_a_slab_atom_Å": 0.18, "wavenumbers_cm-1": "72i 30 41 49 103 199 201 205 220 347 353 488 757 802 811", "structure_Å": "Co1 0.00 0.00 1.16; F2 2.50 -0.11 2.94; P3 3.69 0.59 2.12; F4 4.88 0.01 2.99; F5 3.60 2.00 2.85; Co(s) -0.09 -0.09 -1.03; Si(s) 1.46 1.58 0.09; Si(s) -1.62 -1.58 0.06; Co(s) 3.68 0.49 0.07"}}, "doubts": ["Some of these results are doubtful; see the notes after them."], "notes_on_the_results": {"doubts": ["Co(PF3)* has a moment, but r²SCAN+rVV10 would make the whole slab a magnet. So that method ran without spin, and its energy includes rev-vdW-DF2's change with spin, of -0.07 eV.", "Co* has a moment, but r²SCAN+rVV10 would make the whole slab a magnet. So that method ran without spin, and its energy includes rev-vdW-DF2's change with spin, of -0.08 eV.", "The top has a moment, but r²SCAN+rVV10 would make the whole slab a magnet. So that method ran without spin, and its energy includes rev-vdW-DF2's change with spin, of -0.32 eV."]}, "run_times": ["a search for a fragment's poses with the learned potential PET-MAD (101 atoms): 1,410 s on 16 vCPUs (Intel Xeon).", "a search for a step's saddles with the learned potential PET-MAD (101 atoms): 1,482 s on 16 vCPUs (AMD EPYC).", "rev-vdW-DF2 search for a saddle and its ends in our DFT code, with the learned potential PET-MAD choosing the steps, 2 runs (101 atoms): 1,241 to 1,626 s each on 16 vCPUs (AMD EPYC).", "rev-vdW-DF2 relaxation of a slab in our DFT code (96 atoms): 26 s on 16 vCPUs (AMD EPYC).", "rev-vdW-DF2 single point on a slab in our DFT code, with a search for lower electronic states, 3 runs (96 to 101 atoms): 18 to 381 s each on 16 vCPUs (AMD EPYC).", "r²SCAN+rVV10 single point on a slab in our DFT code, with a search for lower electronic states, 2 runs (96 to 101 atoms): 173 to 204 s each on 16 vCPUs (AMD EPYC).", "optB88-vdW single point on a slab in our DFT code, with a search for lower electronic states (96 atoms): 42 s on 16 vCPUs (AMD EPYC).", "RPBE single point on a slab in our DFT code, with a search for lower electronic states (96 atoms): 36 s on 16 vCPUs (AMD EPYC).", "searches for saddles and their ends with a learned potential, and not DFT (101 atoms): 39 s on one shared H100.", "rev-vdW-DF2 single point on a slab in our DFT code, with a search for lower electronic states (101 atoms): 393 s on 32 vCPUs (AMD EPYC).", "optB88-vdW single point on a slab in our DFT code, with a search for lower electronic states (101 atoms): 1,966 s on 32 vCPUs (Intel Xeon).", "RPBE single point on a slab in our DFT code, with a search for lower electronic states (101 atoms): 554 s on 32 vCPUs (AMD EPYC).", "rev-vdW-DF2 force constants of an adsorbate by finite differences in our DFT code (101 atoms): 1,479 s on 16 vCPUs (Intel Xeon)."]}